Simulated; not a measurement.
{"formula": "Y2MoTe3O12", "space_group": "Pnma", "property": "band gap", "method": {"name": "HSE06, without phonons or spin–orbit coupling, but for the values that name the coupling", "program": "dft"}, "notes": ["The change that spin–orbit coupling makes to the gap is from HSE06 made self-consistent with it."], "values": {"band_gap_eV": 4.09, "gap_type": "direct", "valence_top_at": "Γ", "conduction_bottom_at": "Γ", "least_direct_gap_eV": 4.09, "band_gap_with_spin_orbit_eV": 4.09, "least_direct_gap_with_spin_orbit_eV": 4.09}, "structure": {"cell": {"a": 17.364, "b": 11.098, "c": 5.189}, "sites": [["Y", "8d", 0.0609, 0.0777, 0.2467], ["Mo", "4c", 0.1772, 0.25, 0.7349], ["Te", "4c", 0.4515, 0.25, 0.7807], ["Te", "8d", 0.1709, 0.5863, 0.7279], ["O", "4c", 0.0377, 0.25, 0.4885], ["O", "4c", 0.1197, 0.25, 0.0234], ["O", "4c", 0.2703, 0.25, 0.849], ["O", "4c", 0.3587, 0.25, 0.354], ["O", "8d", 0.0104, 0.6151, 0.0982], ["O", "8d", 0.071, 0.5633, 0.5832], ["O", "8d", 0.1596, 0.5111, 0.0418], ["O", "8d", 0.1716, 0.1181, 0.5354]], "relaxed_in": "r²SCAN+rVV10", "starting_structure": "a measured one from the Crystallography Open Database"}, "ground_state": {"method": "r²SCAN+rVV10", "program": "dft", "energy_above_hull_meV_per_atom": 0, "band_gap_eV": 3.18, "band_gap_with_spin_orbit_eV": 3.18, "magnetic_order": "none"}, "notes_on_the_results": {"on_the_method": {"known_error": "In our tests on 35 oxides of early transition metals to which it gave over 4 eV, HSE06's gap was always wider than the measured one, mostly an edge of absorption, by 1.0 eV on average."}}, "run_times": {"this_property": ["HSE06 single point with band energies (72 atoms, 6 k-points, bands at 8 k-points): 72 s on 32 vCPUs (AMD EPYC).", "HSE06 single point (72 atoms, 6 k-points): 32 s on 32 vCPUs (AMD EPYC).", "HSE06+SOC single point (72 atoms, 6 k-points): 3.8 min on 32 vCPUs (AMD EPYC).", "Together these used 2.9 vCPU-hours."]}}